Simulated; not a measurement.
{"formula": "Sc3Co8Al", "space_group": "R3m", "property": "electric field gradients and quadrupole couplings", "method": {"name": "r²SCAN", "program": "dft", "known_error": "In our tests on 74 crystals, none a known magnet or with a U, 83 quadrupole couplings lay typically 10% from the measured ones, but small ones can be far off, and in four salts with nearly degenerate d orbitals Fe's Mössbauer splittings were mostly 1.6 to 3 times too large."}, "notes": ["The gradients are for atoms at rest. Vzz is the tensor's principal value of largest size. A coupling is the size of eQVzz/h, for the isotope's tabulated quadrupole moment Q (Stone, IAEA, INDC(NDS)-0833, 2021). A site's number counts its element's sites in the structure's order.", "The gradients are those of the magnetic state, whose order, uneven filling of the orbitals or slight distortion can give a site a gradient or an asymmetry that the structure's symmetry forbids. Where it makes a site's atoms differ, the largest is given. An NQR line leaves out the hyperfine field of that order, which would split it.", "The remaining notes are on the crystal's structure and ground state.", "r²SCAN puts the magnetic metals Cr, Fe and Co too low in energy beside many of their compounds, so one that has been made can seem unstable, most of all where that element is among its competing phases.", "r²SCAN can give a metal moments that are too large, or that the real one lacks, and can choose the wrong order."], "caution": "Some of these results are doubtful; see the notes after them.", "structure": {"cell": {"a": 4.841, "c": 23.681}, "sites": [["Sc", "3a", 0, 0, 0], ["Sc", "3a", 0, 0, 0.1276], ["Sc", "3a", 0, 0, 0.5061], ["Co", "3a", 0, 0, 0.3138], ["Co", "3a", 0, 0, 0.815], ["Co", "9b", 0.1642, 0.8358, 0.8996], ["Co", "9b", 0.1677, 0.8323, 0.3966], ["Al", "3a", 0, 0, 0.6284]], "relaxed_in": "r²SCAN", "starting_structure": "a calculated one from the Alexandria database"}, "values": {"sites": {"Sc1": {"Vzz_1e21_V_per_m2": 0.1, "asymmetry": 0.0, "isotope": "45Sc", "quadrupole_coupling_size_MHz": 0.535, "highest_NQR_line_MHz": 0.115}, "Sc2": {"Vzz_1e21_V_per_m2": -0.38, "asymmetry": 0.0, "isotope": "45Sc", "quadrupole_coupling_size_MHz": 2.01, "highest_NQR_line_MHz": 0.432}, "Sc3": {"Vzz_1e21_V_per_m2": 0.11, "asymmetry": 0.0, "isotope": "45Sc", "quadrupole_coupling_size_MHz": 0.568, "highest_NQR_line_MHz": 0.122}, "Co1": {"Vzz_1e21_V_per_m2": -1.32, "asymmetry": 0.0, "isotope": "59Co", "quadrupole_coupling_size_MHz": 13.4, "highest_NQR_line_MHz": 2.86}, "Co2": {"Vzz_1e21_V_per_m2": -4.48, "asymmetry": 0.0, "isotope": "59Co", "quadrupole_coupling_size_MHz": 45.5, "highest_NQR_line_MHz": 9.75}, "Co3": {"Vzz_1e21_V_per_m2": -4.56, "asymmetry": 0.55, "isotope": "59Co", "quadrupole_coupling_size_MHz": 46.3, "highest_NQR_line_MHz": 9.61}, "Co4": {"Vzz_1e21_V_per_m2": -3.24, "asymmetry": 0.73, "isotope": "59Co", "quadrupole_coupling_size_MHz": 32.9, "highest_NQR_line_MHz": 6.66}, "Al": {"Vzz_1e21_V_per_m2": -0.09, "asymmetry": 0.0, "Vzz_axis": "along c (towards a neighbouring Sc)", "isotope": "27Al", "quadrupole_coupling_size_MHz": 0.305, "highest_NQR_line_MHz": 0.092}}}, "ground_state": {"method": "r²SCAN", "program": "dft", "energy_above_hull_meV_per_atom": 24, "magnetic_order": "ferromagnetic"}, "notes_on_the_results": {"notes": ["At Al, a coarser mesh of k-points changes the gradient by 30%.", "By Löwdin's projections, Al's p orbital along the axis of Vzz holds 0.93 electrons, and the two across it 0.93 each on average. These counts move charge from anions to cations, so they compare only between sites with like neighbours, and to about 0.03 electron. In our tests an imbalance of under 0.2 electron followed the gradient poorly.", "At Sc1, Sc2, Sc3, Co1, Co2, Co3 and Co4, a coarser mesh of k-points may change the gradient by up to a quarter, or by 0.04 × 10²¹ V/m² where it is small."]}, "run_times": {"this_property": ["r²SCAN single point with electric field gradients, 2 runs (12 atoms, spin-polarised): 55 s (500 k-points) and 2.4 min (1,323 k-points) on 16 vCPUs (AMD EPYC).", "r²SCAN single point (12 atoms, 784 k-points, spin-polarised): 82 s on 16 vCPUs (AMD EPYC).", "Together these used 74 vCPU-minutes."]}}